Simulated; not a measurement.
{"formula": "LiRuIn2", "space_group": "Fm-3m", "property": "phonon spectrum", "method": {"name": "harmonic phonons by finite displacements in r²SCAN", "program": "The DFT code for the forces and phonopy 4.13 for the interpolation, with our own scripts for the force constants and sums", "known_error": "In our tests on crystals that r²SCAN makes metals without moments, the entropy at 298 K was typically 2% from the measured one and at worst 13% too low (13 crystals), the highest optical frequency at Γ, without any longitudinal shift, typically 4% and at worst 14% (14), and the zone's boundary wasn't tested."}, "notes": ["The force constants are from frozen waves at 6 distinct wavevectors, on a superlattice that is at least 12 Å across.", "The electrons are smeared by 0.15 eV, which weakens any anomaly that comes from the Fermi surface.", "The sums over the modes are given whether or not the crystal survives to each temperature, and leave out anharmonicity, thermal expansion and the electrons' part.", "The k-points can move a metal's low modes far: in our tests a denser mesh raised one by half in one metal, and made a large imaginary one real in another.", "An instability that the Fermi surface causes between the calculated wavevectors could be missed, as could a weak one to a uniform strain.", "The Debye temperature is that of a Debye spectrum with the same mean frequency, and can lie far from the usual one, which rests on the sound waves.", "The dispersion's lines are in the reciprocal axes of the conventional cell, and run from Γ up to the wave that doubles the primitive cell. A point with * is interpolated, which is least sure for the lowest branches, and can make a real mode imaginary."], "structure": {"cell": {"a": 6.464}, "sites": [["Li", "4a", 0, 0, 0], ["Ru", "4b", 0.5, 0.5, 0.5], ["In", "8c", 0.25, 0.25, 0.25]], "relaxed_in": "r²SCAN", "starting_structure": "a measured one from the Crystallography Open Database"}, "values": {"has_imaginary_modes": false, "highest_frequency_cm-1": 355, "optical_frequencies_at_gamma_cm-1": [145, 145, 145, 149, 149, 149, 340, 340, 340], "frequencies_at_zone_boundary_cm-1": {"X": [61, 61, 101, 110, 110, 153, 156, 161, 161, 343, 349, 349], "L": [64, 64, 94, 107, 107, 127, 157, 159, 159, 346, 348, 348]}, "dispersion_cm-1": {"(ζ, 0, 0)": {"ζ = 0": [0, 0, 0, 145, 145, 145, 149, 149, 149, 340, 340, 340], "ζ = 1/4*": [38, 38, 50, 129, 129, 139, 152, 159, 159, 342, 342, 342], "ζ = 1/2": [68, 68, 94, 108, 108, 124, 160, 163, 163, 343, 345, 345], "ζ = 3/4*": [70, 70, 104, 104, 108, 130, 162, 162, 164, 343, 348, 348], "ζ = 1": [61, 61, 101, 110, 110, 153, 156, 161, 161, 343, 349, 349]}, "(ζ, ζ, 0)": {"ζ = 0": [0, 0, 0, 145, 145, 145, 149, 149, 149, 340, 340, 340], "ζ = 1/4*": [29, 51, 79, 118, 123, 140, 150, 158, 162, 343, 343, 343], "ζ = 1/2": [47, 79, 95, 96, 128, 133, 151, 156, 161, 345, 349, 349], "ζ = 3/4*": [56, 85, 92, 102, 115, 134, 154, 156, 169, 343, 350, 350], "ζ = 1": [61, 61, 101, 110, 110, 153, 156, 161, 161, 343, 349, 349]}, "(ζ, ζ, ζ)": {"ζ = 0": [0, 0, 0, 145, 145, 145, 149, 149, 149, 340, 340, 340], "ζ = 1/8*": [24, 24, 53, 129, 138, 138, 154, 154, 159, 341, 342, 342], "ζ = 1/4*": [45, 45, 94, 112, 126, 126, 157, 157, 160, 344, 344, 344], "ζ = 3/8*": [58, 58, 95, 113, 113, 124, 157, 159, 159, 345, 347, 347], "ζ = 1/2": [64, 64, 94, 107, 107, 127, 157, 159, 159, 346, 348, 348]}}, "density_of_states": {"bin_width_cm-1": 20, "percent_of_modes": [0, 1, 4, 11, 9, 14, 10, 16, 10, 0, 0, 0, 0, 0, 0, 0, 0, 25]}, "mean_frequency_cm-1": 174, "mean_frequency_by_element_cm-1": {"Li": 337, "Ru": 125, "In": 118}, "debye_temperature_of_the_mean_frequency_K": 334, "widest_gap_cm-1": 169, "branch_groups": [{"branches": 9, "range_cm-1": [0, 171], "kinetic_energy_percent": {"In": 65, "Ru": 33}}, {"branches": 3, "range_cm-1": [340, 355], "kinetic_energy_percent": {"Li": 96}}], "zero_point_energy_meV_per_atom": 32.4, "vibrational_free_energy_meV_per_atom": {"50 K": 32, "100 K": 27, "200 K": 7, "298 K": -24, "600 K": -161, "1000 K": -402}, "vibrational_entropy_J_per_K_mol_atoms": {"50 K": 4.2, "100 K": 12.6, "200 K": 25.7, "298 K": 34.6, "600 K": 51.3, "1000 K": 63.9}, "isochoric_heat_capacity_J_per_K_mol_atoms": {"50 K": 8.3, "100 K": 15.8, "200 K": 21.4, "298 K": 23.1, "600 K": 24.5, "1000 K": 24.8}, "isochoric_specific_heat_at_298_K_J_per_g_K": 0.274, "mean_on_site_force_constant_N_per_m": {"Li": 47, "Ru": 104, "In": 108}, "rms_displacement_along_one_axis_at_298_K_Å": {"Li": 0.125, "Ru": 0.091, "In": 0.087}, "rms_displacement_along_one_axis_at_0_K_Å": {"Li": 0.088, "Ru": 0.04, "In": 0.038}}, "ground_state": {"method": "r²SCAN", "program": "dft", "energy_above_hull_meV_per_atom": 54, "magnetic_order": "none"}, "notes_on_the_results": {"notes": ["The zone's boundary is listed only where a wave doubles the cell. The softest mode there has 58% of its kinetic energy on In and 39% on Ru, and moves the atoms mostly across the wavevector. Li moves furthest."]}, "run_times": {"this_property": ["r²SCAN single point (4 atoms, 3,456 k-points): 11 s on 4 vCPUs (Intel Xeon).", "r²SCAN single point, 11 runs: from 27 s (4 atoms, 3,456 k-points) to 2.3 min (16 atoms, 864 k-points) on 16 vCPUs, summing to 12 min.", "phonopy, phonon spectrum and thermal properties from given force constants (4 atoms): 1 s on 4 vCPUs (Intel Xeon).", "phonopy, phonon density of states from given force constants (4 atoms): 2 s on 4 vCPUs (Intel Xeon).", "phonopy, phonon dispersion from given force constants (4 atoms): 1 s on 4 vCPUs (Intel Xeon).", "Together these used 3.3 vCPU-hours."]}}